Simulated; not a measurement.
{"formula": "MnP4", "space_group": "Cc", "property": "infrared spectrum", "method": {"name": "r²SCAN, from the harmonic vibrations at Γ and the Born charges", "program": "dft", "known_error": "In our tests of r²SCAN on 200 measured infrared and Raman lines of 41 crystals, half of the frequencies were within 1.6% and nine in ten within 7%, soft ones worst, but no intensity was compared with a measurement."}, "notes": ["By symmetry, the optical modes are 28A′ + 29A″, seen in both Raman and infrared spectra.", "Only a few kinds of bond are examined in naming a mode's motion, so it may also stretch others.", "The lines are at their harmonic, transverse frequencies. Stability away from Γ wasn't calculated. Intensities are areas, averaged over directions and for a mole of the formula as it's written. A relative one has the largest as 100. Brackets give the direction of the field that is absorbed. Only the main shares of the kinetic energy are given."], "caution": "Some of these results are doubtful; see the notes after them.", "values": {"infrared_active_lines": 57, "strongest_line_cm-1": 358, "its_intensity_km_per_mol": 452, "total_intensity_km_per_mol": 2752, "highest_polar_longitudinal_frequency_cm-1": 537, "lines": [{"frequency_cm-1": 129, "symmetry": "A″ (∥ b)", "relative_intensity": 0, "raman_active": true, "kinetic_energy": "P 71%, Mn 29%"}, {"frequency_cm-1": 129, "symmetry": "A′ (⊥ b)", "relative_intensity": 0, "raman_active": true, "kinetic_energy": "P 70%, Mn 30%"}, {"frequency_cm-1": 141, "symmetry": "A″ (∥ b)", "relative_intensity": 0, "raman_active": true, "kinetic_energy": "P 76%, Mn 24%"}, {"frequency_cm-1": 142, "symmetry": "A′ (⊥ b)", "relative_intensity": 0, "raman_active": true, "kinetic_energy": "P 78%, Mn 22%"}, {"frequency_cm-1": 173, "symmetry": "A′ (⊥ b)", "relative_intensity": 0, "raman_active": true, "kinetic_energy": "P 75%, Mn 25%"}, {"frequency_cm-1": 191, "symmetry": "A″ (∥ b)", "relative_intensity": 0, "raman_active": true, "kinetic_energy": "P 81%, Mn 19%"}, {"frequency_cm-1": 228, "symmetry": "A″ (∥ b)", "relative_intensity": 0, "raman_active": true, "kinetic_energy": "P 67%, Mn 33%"}, {"frequency_cm-1": 231, "symmetry": "A″ (∥ b)", "relative_intensity": 0, "raman_active": true, "kinetic_energy": "P 89%"}, {"frequency_cm-1": 239, "symmetry": "A′ (⊥ b)", "relative_intensity": 6, "raman_active": true, "kinetic_energy": "P 87%"}, {"frequency_cm-1": 244, "symmetry": "A″ (∥ b)", "relative_intensity": 2, "raman_active": true, "kinetic_energy": "P 76%, Mn 24%"}, {"frequency_cm-1": 252, "symmetry": "A′ (⊥ b)", "relative_intensity": 5, "raman_active": true, "kinetic_energy": "P 83%, Mn 17%"}, {"frequency_cm-1": 255, "symmetry": "A″ (∥ b)", "relative_intensity": 0, "raman_active": true, "kinetic_energy": "P 64%, Mn 36%"}, {"frequency_cm-1": 270, "symmetry": "A′ (⊥ b)", "relative_intensity": 7, "raman_active": true, "kinetic_energy": "P 93%"}, {"frequency_cm-1": 286, "symmetry": "A″ (∥ b)", "relative_intensity": 0, "raman_active": true, "kinetic_energy": "P 79%, Mn 21%"}, {"frequency_cm-1": 290, "symmetry": "A″ (∥ b)", "relative_intensity": 3, "raman_active": true, "kinetic_energy": "P 87%"}, {"frequency_cm-1": 295, "symmetry": "A′ (⊥ b)", "relative_intensity": 2, "raman_active": true, "kinetic_energy": "P 92%"}, {"frequency_cm-1": 299, "symmetry": "A″ (∥ b)", "relative_intensity": 0, "raman_active": true, "kinetic_energy": "P 87%"}, {"frequency_cm-1": 305, "symmetry": "A′ (⊥ b)", "relative_intensity": 3, "raman_active": true, "kinetic_energy": "P 80%, Mn 20%"}, {"frequency_cm-1": 314, "symmetry": "A″ (∥ b)", "relative_intensity": 1, "raman_active": true, "kinetic_energy": "P 97%"}, {"frequency_cm-1": 316, "symmetry": "A′ (⊥ b)", "relative_intensity": 6, "raman_active": true, "kinetic_energy": "P 80%, Mn 20%"}, {"frequency_cm-1": 318, "symmetry": "A″ (∥ b)", "relative_intensity": 10, "raman_active": true, "kinetic_energy": "P 85%, Mn 15%"}, {"frequency_cm-1": 319, "symmetry": "A′ (⊥ b)", "relative_intensity": 5, "raman_active": true, "kinetic_energy": "P 85%"}, {"frequency_cm-1": 326, "symmetry": "A′ (⊥ b)", "relative_intensity": 40, "raman_active": true, "kinetic_energy": "P 62%, Mn 38%", "motion": "stretches Mn–P"}, {"frequency_cm-1": 328, "symmetry": "A″ (∥ b)", "relative_intensity": 3, "raman_active": true, "kinetic_energy": "P 93%", "motion": "stretches Mn–P"}, {"frequency_cm-1": 331, "symmetry": "A′ (⊥ b)", "relative_intensity": 25, "raman_active": true, "kinetic_energy": "P 79%, Mn 21%", "motion": "stretches Mn–P"}, {"frequency_cm-1": 340, "symmetry": "A″ (∥ b)", "relative_intensity": 0, "raman_active": true, "kinetic_energy": "Mn 52%, P 48%", "motion": "stretches Mn–P"}, {"frequency_cm-1": 343, "symmetry": "A′ (⊥ b)", "relative_intensity": 15, "raman_active": true, "kinetic_energy": "P 50%, Mn 50%", "motion": "stretches Mn–P"}, {"frequency_cm-1": 345, "symmetry": "A′ (⊥ b)", "relative_intensity": 15, "raman_active": true, "kinetic_energy": "P 55%, Mn 45%", "motion": "stretches Mn–P"}, {"frequency_cm-1": 351, "symmetry": "A″ (∥ b)", "relative_intensity": 3, "raman_active": true, "kinetic_energy": "Mn 51%, P 49%", "motion": "stretches Mn–P"}, {"frequency_cm-1": 354, "symmetry": "A″ (∥ b)", "relative_intensity": 87, "raman_active": true, "kinetic_energy": "Mn 57%, P 43%", "motion": "stretches Mn–P"}, {"frequency_cm-1": 358, "symmetry": "A′ (⊥ b)", "relative_intensity": 100, "raman_active": true, "kinetic_energy": "Mn 60%, P 40%", "motion": "stretches Mn–P"}, {"frequency_cm-1": 370, "symmetry": "A′ (⊥ b)", "relative_intensity": 37, "raman_active": true, "kinetic_energy": "Mn 61%, P 39%", "motion": "stretches Mn–P"}, {"frequency_cm-1": 370, "symmetry": "A″ (∥ b)", "relative_intensity": 62, "raman_active": true, "kinetic_energy": "P 55%, Mn 45%", "motion": "stretches Mn–P"}, {"frequency_cm-1": 374, "symmetry": "A′ (⊥ b)", "relative_intensity": 65, "raman_active": true, "kinetic_energy": "P 51%, Mn 49%", "motion": "stretches Mn–P"}, {"frequency_cm-1": 401, "symmetry": "A″ (∥ b)", "relative_intensity": 2, "raman_active": true, "kinetic_energy": "P 63%, Mn 37%", "motion": "stretches Mn–P"}, {"frequency_cm-1": 413, "symmetry": "A″ (∥ b)", "relative_intensity": 7, "raman_active": true, "kinetic_energy": "P 65%, Mn 35%", "motion": "stretches Mn–P"}, {"frequency_cm-1": 415, "symmetry": "A′ (⊥ b)", "relative_intensity": 3, "raman_active": true, "kinetic_energy": "P 95%"}, {"frequency_cm-1": 421, "symmetry": "A″ (∥ b)", "relative_intensity": 0, "raman_active": true, "kinetic_energy": "P 94%", "motion": "stretches P–P"}, {"frequency_cm-1": 423, "symmetry": "A′ (⊥ b)", "relative_intensity": 0, "raman_active": true, "kinetic_energy": "P 97%", "motion": "stretches P–P"}, {"frequency_cm-1": 431, "symmetry": "A′ (⊥ b)", "relative_intensity": 3, "raman_active": true, "kinetic_energy": "P 98%", "motion": "stretches P–P"}, {"frequency_cm-1": 433, "symmetry": "A″ (∥ b)", "relative_intensity": 0, "raman_active": true, "kinetic_energy": "P 98%", "motion": "stretches P–P"}, {"frequency_cm-1": 437, "symmetry": "A″ (∥ b)", "relative_intensity": 0, "raman_active": true, "kinetic_energy": "P 99%", "motion": "stretches P–P"}, {"frequency_cm-1": 442, "symmetry": "A″ (∥ b)", "relative_intensity": 10, "raman_active": true, "kinetic_energy": "P 95%", "motion": "stretches P–P"}, {"frequency_cm-1": 442, "symmetry": "A′ (⊥ b)", "relative_intensity": 0, "raman_active": true, "kinetic_energy": "P 95%", "motion": "stretches P–P"}, {"frequency_cm-1": 444, "symmetry": "A′ (⊥ b)", "relative_intensity": 6, "raman_active": true, "kinetic_energy": "P 96%", "motion": "stretches P–P"}, {"frequency_cm-1": 453, "symmetry": "A′ (⊥ b)", "relative_intensity": 0, "raman_active": true, "kinetic_energy": "P 99%", "motion": "stretches P–P"}, {"frequency_cm-1": 456, "symmetry": "A″ (∥ b)", "relative_intensity": 2, "raman_active": true, "kinetic_energy": "P 94%", "motion": "stretches P–P"}, {"frequency_cm-1": 459, "symmetry": "A′ (⊥ b)", "relative_intensity": 2, "raman_active": true, "kinetic_energy": "P 96%", "motion": "stretches P–P"}, {"frequency_cm-1": 462, "symmetry": "A″ (∥ b)", "relative_intensity": 19, "raman_active": true, "kinetic_energy": "P 98%", "motion": "stretches P–P"}, {"frequency_cm-1": 466, "symmetry": "A′ (⊥ b)", "relative_intensity": 10, "raman_active": true, "kinetic_energy": "P 94%", "motion": "stretches P–P and Mn–P"}, {"frequency_cm-1": 476, "symmetry": "A″ (∥ b)", "relative_intensity": 6, "raman_active": true, "kinetic_energy": "P 87%", "motion": "stretches Mn–P and P–P"}, {"frequency_cm-1": 479, "symmetry": "A′ (⊥ b)", "relative_intensity": 0, "raman_active": true, "kinetic_energy": "P 98%", "motion": "stretches P–P"}, {"frequency_cm-1": 491, "symmetry": "A″ (∥ b)", "relative_intensity": 3, "raman_active": true, "kinetic_energy": "P 98%", "motion": "stretches P–P"}, {"frequency_cm-1": 508, "symmetry": "A′ (⊥ b)", "relative_intensity": 16, "raman_active": true, "kinetic_energy": "P 96%", "motion": "stretches P–P and Mn–P"}, {"frequency_cm-1": 517, "symmetry": "A″ (∥ b)", "relative_intensity": 2, "raman_active": true, "kinetic_energy": "P 98%", "motion": "stretches P–P and Mn–P"}, {"frequency_cm-1": 527, "symmetry": "A″ (∥ b)", "relative_intensity": 6, "raman_active": true, "kinetic_energy": "P 96%", "motion": "stretches P–P and Mn–P"}, {"frequency_cm-1": 536, "symmetry": "A′ (⊥ b)", "relative_intensity": 3, "raman_active": true, "kinetic_energy": "P 99%", "motion": "stretches P–P and Mn–P"}]}, "structure": {"cell": {"a": 5.096, "b": 10.503, "c": 10.859, "beta": 93.82}, "sites": [["Mn", "4a", 0, 0.1, 0], ["Mn", "4a", 0.2184, 0.2278, 0.2217], ["P", "4a", 0.0186, 0.1156, 0.7875], ["P", "4a", 0.0303, 0.4183, 0.7624], ["P", "4a", 0.1873, 0.4498, 0.9573], ["P", "4a", 0.1951, 0.2467, 0.4405], ["P", "4a", 0.2885, 0.0555, 0.5215], ["P", "4a", 0.3033, 0.2533, 0.021], ["P", "4a", 0.4135, 0.1199, 0.7113], ["P", "4a", 0.425, 0.4276, 0.6966]], "relaxed_in": "r²SCAN", "starting_structure": "a calculated one from the Materials Project"}, "ground_state": {"method": "r²SCAN", "program": "dft", "energy_above_hull_meV_per_atom": 0, "magnetic_order": "none"}, "notes_on_the_results": {"notes": ["The second strongest line, at 354 cm⁻¹, is 87% as strong as the strongest, so a small error could make them change places.", "The Born charges, as means over directions and each element's atoms, are −5.75 for Mn and 1.44 for P. A line's dipole needn't follow from the mean Born charges, since their principal values run from 0.12 to 2.50 for P.", "The remaining notes are on the crystal's structure and ground state.", "At its size, the gap in r²SCAN is typically 20 to 40% too narrow, by our tests, and can be under half the real one."]}, "run_times": {"this_property": ["r²SCAN DFPT Γ-point phonons, permittivity and Born charges with their ground state (20 atoms, 144 k-points, further k-points of its own for the field's response): 8 s on one H100 GPU."]}}